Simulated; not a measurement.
{"formula": "Rh2Zr2O7", "space_group": "Fd-3m", "property": "electric field gradients and quadrupole couplings", "method": {"name": "r²SCAN", "program": "dft", "known_error": "In our tests on 74 crystals, 83 quadrupole couplings of various elements lay typically 10% from the measured ones, and within 25% four times in five, though small ones can be far off."}, "notes": ["The gradients are for atoms at rest. Vzz is the tensor's principal value of largest size. A coupling is the size of eQVzz/h, for the isotope's tabulated quadrupole moment Q (Stone, IAEA, INDC(NDS)-0833, 2021). A site's number counts its element's sites in the structure's order.", "The remaining notes are on the crystal's structure and ground state.", "In our tests on compounds of Rh, Ir, Pd, Pt or Au with oxygen or a halogen, the gap in r²SCAN was typically 30 to 50% narrower than HSE06's, which may itself be too wide."], "structure": {"origin_choice": 2, "cell": {"a": 9.869}, "sites": [["Rh", "16c", 0, 0, 0], ["Zr", "16d", 0.5, 0.5, 0.5], ["O", "8b", 0.375, 0.375, 0.375], ["O", "48f", 0.3573, 0.125, 0.125]], "relaxed_in": "r²SCAN", "starting_structure": "a calculated one from the Alexandria database"}, "values": {"sites": {"Rh": {"Vzz_1e21_V_per_m2": -6.39, "asymmetry": 0.0}, "Zr": {"Vzz_1e21_V_per_m2": 0.57, "asymmetry": 0.0, "isotope": "91Zr", "quadrupole_coupling_size_MHz": 2.42, "highest_NQR_line_MHz": 0.725}, "O1": {"Vzz_1e21_V_per_m2": 0.0}, "O2": {"Vzz_1e21_V_per_m2": -6.28, "asymmetry": 0.33, "Vzz_axis": "along ⟨110⟩", "isotope": "17O", "quadrupole_coupling_size_MHz": 3.88, "highest_NQR_line_MHz": 1.14}}}, "ground_state": {"method": "r²SCAN", "program": "dft", "energy_above_hull_meV_per_atom": 79, "magnetic_order": "none"}, "notes_on_the_results": {"notes": ["By Löwdin's projections, O2's p orbital along the axis of Vzz holds 1.74 electrons, and the two across it 1.60 each on average. These counts move charge from anions to cations, so they compare only between sites with like neighbours, and to about 0.03 electron. In our tests an imbalance of under 0.2 electron followed the gradient poorly."]}, "run_times": {"this_property": ["r²SCAN single point with electric field gradients (22 atoms, 6×6×6 k-mesh): 11 s on 4 vCPUs (AMD EPYC).", "r²SCAN single point (22 atoms, 6×6×6 k-mesh): 16 s on 4 vCPUs (AMD EPYC).", "Together these used 1.8 vCPU-minutes."]}}